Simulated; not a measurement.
{"formula": "YAg6Al6", "space_group": "Immm", "property": "plasma frequency and Fermi velocity", "method": {"name": "r²SCAN", "program": "The DFT code and BoltzTraP2 26.3.1", "known_error": "In our tests on 28 metals, its plasma frequencies missed the measured ones by 13% in the median and were mostly too high, most of all in the magnets Fe and FeSn, at 1.7 and 2.6 times the measured."}, "notes": ["BoltzTraP2 interpolated the bands from 407 irreducible k-points. The sums over the Fermi surface are at 300 K, without spin–orbit coupling. The plasma frequency is Drude's, unscreened. All electrons are taken to have one mean free path λ, which isn't calculated. Correlations that make electrons heavier are left out."], "caution": "The crystal's structure or ground state is in some doubt; see the notes after the results.", "structure": {"cell": {"a": 5.36, "b": 9.016, "c": 9.321}, "sites": [["Y", "2a", 0, 0, 0], ["Ag", "4g", 0, 0.3396, 0], ["Ag", "4i", 0, 0, 0.3466], ["Ag", "4j", 0.5, 0, 0.1944], ["Al", "4h", 0, 0.2693, 0.5], ["Al", "8k", 0.25, 0.25, 0.25]], "relaxed_in": "r²SCAN", "starting_structure": "a calculated one from the Alexandria database"}, "values": {"plasma_frequency_eV": 3.99, "rms_fermi_velocity_1e5_m_per_s": 6.38, "resistivity_times_mean_free_path_1e-16_ohm_m2": 21.4, "lowest_plasma_frequency_eV": 3.59, "highest_plasma_frequency_eV": 4.39, "resistivity_times_mean_free_path_along_best_axis_1e-16_ohm_m2": 17.6, "resistivity_times_mean_free_path_along_worst_axis_1e-16_ohm_m2": 26.9}, "ground_state": {"method": "r²SCAN", "program": "dft", "energy_above_hull_meV_per_atom": 8, "magnetic_order": "none"}, "notes_on_the_results": {"notes": ["The plasma frequency is 4.39 eV along a, 3.96 along c and 3.59 along b, with a root mean square of 3.99. On their own k-mesh, these sums have 0.26 states per eV and atom at the Fermi level.", "The resistivity times λ is 17.6 × 10⁻¹⁶ Ω m² along a, 21.5 along c and 26.9 along b, with a harmonic mean of 21.4.", "The remaining notes are on the crystal's structure and ground state.", "Learned potentials relaxed some other structures of this formula and put them higher, and DFT didn't calculate them, so one may still be lower."]}, "run_times": {"this_property": ["r²SCAN single point with band energies, 5 runs (13 atoms, 180 k-points): from 8 s (bands at 72 k-points) to 23 s (bands at 320 k-points) on 16 vCPUs (AMD EPYC), summing to 80 s.", "BoltzTraP2, band interpolation and Boltzmann transport, 3 runs (13 atoms, 5 bands): from 7 s (407 irreducible k-points) to 9 s (163 irreducible k-points) on 4 vCPUs (AMD EPYC), summing to 24 s.", "Together these used 23 vCPU-minutes."]}}